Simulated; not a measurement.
{"formula": "KEu(SO4)2", "space_group": "P-1", "property": "magnetic ordering temperature, exchange couplings and magnons", "method": {"name": "r²SCAN+U (U = 5.4 eV on Eu) linear response, with a classical Monte Carlo", "program": "The DFT code and UppASD 6.0.2", "known_error": "Our tests had too few crystals with such spins to give its error."}, "notes": ["These values belong to the calculated collinear order, which may well not be the real one, and another order would have others.", "The spins are turned slightly, with all the electrons free to relax, and the energy is mapped on E = −Σ J e·e over pairs of unit vectors, so a positive J favours parallel spins.", "The response is on a k-mesh of 72 points, with 252 empty bands and a smearing of 0.05 eV.", "The Curie–Weiss temperature is much rougher than an ordering temperature, and can have the wrong sign where couplings compete.", "With the same couplings, quantum spins S would have mean-field and Curie–Weiss temperatures (S + 1)/S times as large as these classical ones.", "The model leaves out the spins' dipolar energy, which matters where they order at a few kelvin.", "With a U the couplings and magnons may still be too strong. Classical spins order too low, which can hide that in the temperature.", "The remaining notes are on the crystal's structure and ground state.", "r²SCAN puts Eu's filled 4f levels too high, which narrows the gap of a compound of divalent Eu or closes it, and its volume can be 5% too small. It also binds trivalent Eu too weakly, by about 0.6 eV for each Eu atom beyond its usual error, in our test against measurement.", "Beside the open 4f shell of trivalent Ce, Eu or Yb, the gap in r²SCAN usually opens at the 4f levels, and was 4 to 8 times too narrow in our tests on five oxides.", "r²SCAN can choose the wrong magnetic order, or give one to a crystal that really has none."], "caution": "Some of these results are doubtful; see the notes after them.", "structure": {"cell": {"a": 5.477, "b": 6.883, "c": 8.833, "alpha": 97.54, "beta": 93.21, "gamma": 89.12}, "sites": [["K", "2i", 0.2539, 0.3332, 0.2995], ["Eu", "2i", 0.2077, 0.196, 0.7751], ["S", "2i", 0.2573, 0.8176, 0.4379], ["S", "2i", 0.2609, 0.7233, 0.947], ["O", "2i", 0.0462, 0.6821, 0.432], ["O", "2i", 0.1077, 0.6787, 0.0703], ["O", "2i", 0.1807, 0.9618, 0.3335], ["O", "2i", 0.1705, 0.9044, 0.8905], ["O", "2i", 0.2477, 0.5609, 0.8197], ["O", "2i", 0.3145, 0.9116, 0.5942], ["O", "2i", 0.4747, 0.7042, 0.3823], ["O", "2i", 0.4816, 0.2514, 0.9933]], "relaxed_in": "r²SCAN", "starting_structure": "a guess, made by putting other elements into another crystal's structure, and relaxing or resizing it with learned potentials"}, "values": {"curie_temperature_K": null}, "ground_state": {"method": "r²SCAN", "program": "dft", "energy_above_hull_meV_per_atom": 0, "magnetic_order": "ferromagnetic", "kind_of_order_is_decided_in_this_method": false}, "notes_on_the_results": {"notes": ["None of the figures below is given as a value, since its Eu has the moment of the trivalent ion, whose real orbital moment cancels its spin, so that the real crystal may lack the model's spins on Eu.", "In this calculation it is an insulator. Its spins are Eu 6.00 μB, with what they induce around them.", "The chief couplings in meV, each with the first atom's number of such neighbours: Eu–Eu 0.00 (2 at 5.48 Å), +0.01 (1 at 5.62 Å), +0.01 (1 at 5.68 Å), +0.02 (1 at 5.87 Å).", "All of one atom's couplings add up to: Eu +0.05 meV. The model fades them out between 7 and 14 Å, and each sum is of the faded ones, though the chief couplings are given whole. Couplings that aren't listed change these sums markedly.", "Cooled in UppASD, the model ends in a spiral with a period of about 28 Å, under 0.01 meV per spin below this order. That gain is 1.4% of the cooled state's energy. In that state the Eu–Eu pairs at 5.48 Å that are parallel in this order have a mean cosine of +0.42, and the Eu–Eu pairs at 6.18 Å that are parallel in this order have a mean cosine of +0.38.", "In a classical Monte Carlo (UppASD) the cooled state orders at 0.10 K, against 0.18 K in mean field. That state isn't the collinear order that was calculated. Couplings from small turns may not hold so far from the calculated order, so they suggest only that turning some spins would lower it. The Curie–Weiss temperature is +0.18 K for these classical spins.", "In our tests this response put near neighbours' couplings up to about 4 meV too far in favour of the order that it started from. With couplings as weak as these, that can decide whether the order is stable, and raise its temperature and its magnons' energies and speeds.", "The remaining notes are on the crystal's structure and ground state.", "Its Eu has a moment of about 6 μB, which marks it as trivalent, or nearly so. The real trivalent ion has no moment in its ground state, since its orbital moment, which is left out here, cancels its spin. r²SCAN also puts its one empty majority-spin 4f level at or just above the Fermi level, which closes any real gap or makes it far too narrow.", "The magnetic order is undecided, since the lowest states are too close to rank with confidence."]}, "run_times": {"this_property": ["r²SCAN+U single point (24 atoms, 48 k-points, spin-polarised, light settings): 16 s on 16 vCPUs (Intel Xeon).", "r²SCAN+U single point with exchange couplings (24 atoms, 72 k-points, spin-polarised): 17 min on 16 vCPUs (Intel Xeon).", "UppASD, classical Heisenberg Monte Carlo temperature scan with the model's ground state (2 spins and 70 couplings per cell, supercells of some thousands of spins): 24 s on 16 vCPUs (Intel Xeon).", "Together these used 4.7 vCPU-hours."]}}